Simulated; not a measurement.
{"formula": "Cs6HF5", "space_group": "C2/m", "property": "relaxed structure and formation energy", "method": {"name": "r²SCAN+rVV10", "program": "dft"}, "notes": ["A learned potential took the relaxation's first steps, and DFT finished it. No distortion of lower symmetry was looked for, except any that an order of spins or orbitals brings, so the crystal may be unstable against one.", "The hull is built from a list of measured and predicted phases of these elements, in the same method. Most of those were relaxed by a learned potential and then loosely by DFT, which in a few left the potential's cell as it was.", "A label such as Cs1 counts that element's sites, in the structure's order.", "The formation energy is relative to bcc Cs, H₂ molecules and F₂ molecules.", "Our list of phases has no other structure of this formula, so none was compared.", "The gap in r²SCAN+rVV10 is typically 20 to 30% too narrow, by our tests."], "structure": {"cell": {"a": 7.337, "b": 12.713, "c": 7.336, "beta": 109.48}, "sites": [["Cs", "4i", 0.2555, 0, 0.7454], ["Cs", "8j", 0.2451, 0.3298, 0.7469], ["H", "2a", 0, 0, 0], ["F", "2d", 0, 0.5, 0.5], ["F", "4g", 0, 0.3327, 0], ["F", "4h", 0, 0.1645, 0.5]], "relaxed_in": "r²SCAN+rVV10", "before_relaxation": {"source": "a calculated one from the Alexandria database", "space_group": "C2/m", "cell": {"a": 7.538, "b": 13.051, "c": 7.531, "beta": 109.49}, "sites": [["Cs", "4i", 0.2542, 0, 0.745], ["Cs", "8j", 0.2461, 0.3304, 0.7482], ["H", "2a", 0, 0, 0], ["F", "2d", 0, 0.5, 0.5], ["F", "4g", 0, 0.3331, 0], ["F", "4h", 0, 0.1656, 0.5]]}}, "values": {"formation_energy_eV_per_atom": -2.479, "energy_above_hull_meV_per_atom": 4, "cohesive_energy_eV_per_atom": 3.43, "band_gap_eV": 3.74, "gap_is_direct": false, "least_direct_gap_eV": 3.8, "density_g_per_cm3": 4.6, "volume_Å3_per_atom": 26.88, "magnetic_order": "none", "dimensions_of_bonding": 3, "is_polar": false, "nearest_neighbours_Å": {"Cs–F": 2.93, "Cs–H": 3.05}, "neighbours": {"Cs1": "5 F (1 at 2.93, 2 at 2.98 and 2 at 3.00 Å) and 1 H at 3.06 Å [CsF₅H octahedron]", "Cs2": "5 F at 2.96 to 3.01 Å and 1 H at 3.05 Å [CsF₅H octahedron]", "H": "6 Cs (4 at 3.05 and 2 at 3.06 Å)", "F1": "6 Cs (2 at 2.93 and 4 at 3.00 Å)", "F2": "6 Cs (4 at 2.98 and 2 at 3.00 Å)", "F3": "6 Cs (2 at 2.96, 2 at 2.98 and 2 at 3.01 Å)"}, "lowest_mixture_of_other_formulas": [{"formula": "CsF", "space_group": "Fm-3m", "share_of_atoms": 0.833, "formation_energy_eV_per_atom": -2.919, "structure_is_from": "the Materials Project"}, {"formula": "CsH", "space_group": "Pm-3m", "share_of_atoms": 0.167, "formation_energy_eV_per_atom": -0.3, "structure_is_from": "the Materials Project"}], "energy_above_that_mixture_meV_per_atom": 4}, "notes_on_the_results": {"notes": ["The CsH in the mixture lies 7 meV per atom below a measured form, which is in space group Fm-3m (COD 9008622).", "The relaxed crystal is itself among the listed phases, one from Alexandria.", "No moments survive from a start with parallel spins.", "The band gap is indirect, from the zone-boundary point k = (0, 1, 0.5) to the zone-boundary point k = (0, 1, 0). The least direct gap lies at the zone-boundary point k = (0.5, 0.5, −0.5). Here k is in the reciprocal axes of the conventional cell."], "on_the_method": {"known_error": "On compounds with a large volume per atom in our tests, it missed measured formation enthalpies by 0.06 eV per atom and volumes by 1.7% on average. Its competing phases and elements may have used any of our builds. Put on one zero, their energies agreed within 0.13 meV per atom in nine of ten, but about one magnetic run in fifty ended in another state."}}, "run_times": {"relaxation_and_ground_state": ["The learned potential PET-MAD, first guess at the structure, which DFT may not use (12 atoms): 27 s on 4 vCPUs (AMD EPYC).", "r²SCAN+rVV10 single point (12 atoms, 3×3×3 k-mesh, spin-polarised): 15 s on 4 vCPUs (Intel Xeon).", "r²SCAN+rVV10 single point (12 atoms, 5×5×5 k-mesh): 5 s on 16 vCPUs (AMD EPYC).", "r²SCAN+rVV10 relaxation (12 atoms, 3×3×3 k-mesh, 5 steps): 5 s on 16 vCPUs (AMD EPYC).", "r²SCAN+rVV10 single point with band energies, 2 runs (12 atoms, 3×3×3 k-mesh): 6 s (bands at 80 k-points) and 6 s (bands at 63 k-points) on 16 vCPUs (AMD EPYC).", "Together these used 8.7 vCPU-minutes."]}}